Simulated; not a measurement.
{"formula": "Ac4RhPtBr2", "space_group": "P2/m", "property": "relaxed structure and formation energy", "method": {"name": "r²SCAN+rVV10", "program": "our DFT code", "known_error": "On compounds with a large volume per atom in our tests, it missed measured formation enthalpies by 0.06 eV per atom and volumes by 1.7% on average."}, "notes": ["A learned potential took the relaxation's first steps, and DFT finished it. No distortion of lower symmetry was looked for, except any that an order of spins or orbitals brings, so the crystal may be unstable against one.", "The values with spin–orbit coupling rest on a further run, with no atom moved. All the others leave it out. In our tests on six compounds, our DFT code and VASP differed by 0.01 eV per atom on average in the coupling's effect on the formation energy.", "The hull is built from a list of measured and predicted phases of these elements, in the same method. Most of those were relaxed by a learned potential and then loosely by DFT, which in a few left the potential's cell as it was.", "In our tests the cohesive energies of 22 transition metals missed by 0.4 eV per atom on average, and a compound carries its elements' errors in proportion.", "The states at the Fermi level are averaged over about 0.1 eV.", "A label such as Ac1 counts that element's sites, in the structure's order.", "Our list of phases has no other structure of this formula, so none was compared.", "Actinium has no stable isotope, so this crystal is radioactive."], "values": {"formation_energy_eV_per_atom": -1.394, "energy_above_hull_meV_per_atom": 0, "cohesive_energy_eV_per_atom": 5.18, "band_gap_eV": 0.0, "states_at_fermi_level_per_eV_per_atom": 0.52, "unenhanced_sommerfeld_coefficient_mJ_per_K2_per_mol_of_atoms": 1.22, "density_g_per_cm3": 8.45, "volume_Å3_per_atom": 33.53, "magnetic_order": "none", "formation_energy_with_spin_orbit_eV_per_atom": -1.374, "band_gap_with_spin_orbit_eV": 0.0, "states_at_fermi_level_with_spin_orbit_per_eV_per_atom": 0.53, "dimensions_of_bonding": 3, "is_polar": false, "nearest_neighbours_Å": {"Ac–Rh": 2.96, "Ac–Pt": 3.0, "Ac–Br": 3.51}, "neighbours": {"Ac1": "1 Rh at 2.96 Å, 2 Pt at 3.00 Å and 3 Br (2 at 3.51 and 1 at 3.56 Å)", "Ac2": "2 Rh at 2.97 Å, 1 Pt at 3.02 Å and 3 Br (1 at 3.51 and 2 at 3.53 Å)", "Rh": "6 Ac (2 at 2.96 and 4 at 2.97 Å) [octahedron, angles 86 to 94°]", "Pt": "6 Ac (4 at 3.00 and 2 at 3.02 Å) [octahedron, angles 85 to 95°]", "Br1": "6 Ac at 3.51 Å [BrAc₆ octahedron, angles 76 to 104°]", "Br2": "6 Ac (4 at 3.53 and 2 at 3.56 Å) [BrAc₆ octahedron, angles 76 to 104°]"}, "lowest_mixture_of_other_formulas": [{"formula": "Ac2PtBr", "space_group": "R-3m", "share_of_atoms": 0.5, "formation_energy_eV_per_atom": -1.492, "structure_is_from": "Alexandria"}, {"formula": "Ac2RhBr", "space_group": "R-3m", "share_of_atoms": 0.5, "formation_energy_eV_per_atom": -1.296, "structure_is_from": "Alexandria"}], "energy_above_that_mixture_meV_per_atom": 0}, "structure": {"cell": {"a": 7.576, "b": 4.345, "c": 8.534, "beta": 107.25}, "sites": [["Ac", "2m", 0.2628, 0, 0.8031], ["Ac", "2n", 0.2283, 0.5, 0.1972], ["Rh", "1a", 0, 0, 0], ["Pt", "1e", 0.5, 0.5, 0], ["Br", "1f", 0, 0.5, 0.5], ["Br", "1g", 0.5, 0, 0.5]], "relaxed_in": "r²SCAN+rVV10", "before_relaxation": {"source": "a calculated one from the Alexandria database", "space_group": "P2/m", "cell": {"a": 7.638, "b": 4.386, "c": 8.66, "beta": 107.28}, "sites": [["Ac", "2m", 0.2641, 0, 0.8051], ["Ac", "2n", 0.2276, 0.5, 0.1942], ["Rh", "1a", 0, 0, 0], ["Pt", "1e", 0.5, 0.5, 0], ["Br", "1f", 0, 0.5, 0.5], ["Br", "1g", 0.5, 0, 0.5]]}}, "notes_on_the_results": {"notes": ["Through its 3 Br, each Ac shares edges with 3 Ac, and corners with 9 Ac (Ac–Br–Ac 76 to 180°). That count leaves out Rh and Pt.", "The formation energy is relative to fcc Ac, fcc Rh, fcc Pt and solid Br₂.", "No lower state came from starting with parallel spins."]}, "run_times": {"relaxation_and_ground_state": ["The learned potential PET-MAD, first guess at the structure, which DFT may not use (8 atoms): 9 s on 4 vCPUs (Intel Xeon).", "Our DFT code, r²SCAN+rVV10 single point, 2 runs (8 atoms): 48 s (120 k-points, light settings) and 82 s (36 k-points, spin-polarised) on 4 vCPUs (Intel Xeon).", "Our DFT code, r²SCAN+rVV10 single point, 3 runs (8 atoms): from 18 s to 29 s (both of those: 120 k-points, spin-polarised, light settings) on 16 vCPUs (Intel Xeon), summing to 68 s.", "Our DFT code, r²SCAN+rVV10 relaxation (8 atoms, 144 k-points, 10 steps): 94 s on 16 vCPUs (Intel Xeon).", "Our DFT code, r²SCAN+rVV10 single point with band energies (8 atoms, 168 k-points, bands at 251 k-points): 44 s on 16 vCPUs (Intel Xeon).", "Our DFT code, r²SCAN+rVV10 single point with density of states (8 atoms, 72 k-points, 576-point k-mesh for the density of states): 27 s on 16 vCPUs (Intel Xeon).", "Our DFT code, r²SCAN+rVV10+SOC single point with density of states (8 atoms, 72 k-points, 576-point k-mesh for the density of states): 4.5 min on 16 vCPUs (Intel Xeon).", "Together these used 2.4 vCPU-hours."]}}